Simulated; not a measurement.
{"formula": "Ba2Mg2CuP3", "space_group": "P6_3/mmc", "property": "phonon spectrum", "method": {"name": "harmonic phonons by finite displacements in r²SCAN", "program": "The DFT code for the forces and phonopy 4.13 for the interpolation, with our own scripts for the force constants and sums", "known_error": "In our tests of r²SCAN on insulators without moments, the highest optical frequency at Γ, without any longitudinal shift, was typically 1.3% from the measured one (91 crystals) and the entropy at 298 K 1.2% (62), with nine in ten within about 6 and 4%, but one soft polar mode was 30% too low."}, "notes": ["The force constants are from frozen waves at 4 distinct wavevectors, on a superlattice that is at least 8 Å across.", "The LO–TO splitting is from Born charges and ε∞ found by perturbation theory with r²SCAN.", "On a superlattice under 10 Å across the displacements may be off by 5% or more, since it has few of the long waves on which they rest.", "The sums over the modes are given whether or not the crystal survives to each temperature, and leave out anharmonicity and thermal expansion.", "An instability between the calculated wavevectors could be missed, as could a weak one to a uniform strain.", "The Debye temperature is that of a Debye spectrum with the same mean frequency, and can lie far from the usual one, which rests on the sound waves.", "The dispersion's lines are in the reciprocal axes of the conventional cell, and run from Γ up to the wave that doubles the primitive cell. A point with * is interpolated, which is least sure for the lowest branches, and can make a real mode imaginary. At ζ = 0 the longitudinal modes have their shift for that direction. On a superlattice under 10 Å across, a low mode with * can be off by half or more, as one was in our test of HfVGe."], "values": {"has_imaginary_modes": false, "highest_frequency_cm-1": 369, "optical_frequencies_at_gamma_cm-1": [40, 40, 44, 44, 64, 66, 66, 75, 87, 87, 97, 97, 102, 102, 107, 107, 121, 123, 138, 146, 156, 156, 156, 156, 177, 193, 193, 193, 193, 202, 230, 268, 268, 286, 286, 303, 303, 303, 303, 310, 310, 310, 310, 337, 369], "frequencies_at_zone_boundary_cm-1": {"A": [22, 22, 22, 22, 35, 35, 58, 58, 58, 58, 92, 92, 92, 92, 100, 100, 105, 105, 105, 105, 135, 135, 156, 156, 156, 156, 174, 174, 193, 193, 193, 193, 231, 231, 268, 268, 286, 286, 303, 303, 303, 303, 310, 310, 310, 310, 369, 369], "M": [68, 70, 72, 73, 78, 78, 79, 80, 89, 94, 101, 101, 103, 106, 122, 122, 125, 126, 135, 136, 168, 173, 176, 181, 193, 193, 219, 219, 225, 225, 233, 234, 234, 234, 254, 255, 271, 272, 286, 286, 287, 287, 302, 302, 312, 312, 334, 334], "L": [69, 69, 72, 72, 79, 79, 79, 79, 91, 91, 101, 101, 104, 104, 122, 122, 125, 125, 136, 136, 170, 170, 180, 180, 193, 193, 219, 219, 225, 225, 234, 234, 234, 234, 254, 254, 272, 272, 286, 286, 287, 287, 302, 302, 312, 312, 334, 334]}, "dispersion_cm-1": {"(ζ, 0, 0)": {"ζ = 0": [0, 0, 0, 40, 40, 44, 44, 64, 66, 66, 75, 87, 87, 97, 97, 102, 102, 107, 114, 121, 123, 138, 146, 156, 156, 156, 156, 177, 193, 193, 193, 202, 212, 230, 268, 268, 286, 286, 303, 303, 303, 310, 310, 310, 310, 337, 343, 369], "ζ = 1/4*": [55, 60, 63, 65, 67, 68, 74, 79, 81, 92, 97, 99, 99, 101, 109, 110, 111, 115, 127, 128, 151, 153, 167, 169, 174, 174, 185, 187, 209, 209, 214, 216, 231, 241, 241, 250, 270, 270, 288, 288, 296, 296, 306, 306, 328, 331, 344, 347], "ζ = 1/2": [68, 70, 72, 73, 78, 78, 79, 80, 89, 94, 101, 101, 103, 106, 122, 122, 125, 126, 135, 136, 168, 173, 176, 181, 193, 193, 219, 219, 225, 225, 233, 234, 234, 234, 254, 255, 271, 272, 286, 286, 287, 287, 302, 302, 312, 312, 334, 334]}, "(ζ, ζ, 0)": {"ζ = 0": [0, 0, 0, 40, 40, 44, 44, 64, 66, 66, 75, 87, 87, 97, 97, 102, 102, 107, 114, 121, 123, 138, 146, 156, 156, 156, 156, 177, 193, 193, 193, 202, 212, 230, 268, 268, 286, 286, 303, 303, 303, 310, 310, 310, 310, 337, 343, 369], "ζ = 1/3*": [69, 70, 78, 79, 82, 82, 87, 87, 93, 93, 94, 94, 113, 113, 123, 123, 138, 138, 166, 166, 169, 169, 193, 193, 194, 194, 223, 223, 223, 223, 235, 236, 244, 244, 245, 245, 265, 265, 265, 265, 299, 299, 313, 313, 314, 314, 314, 314], "ζ = 1/2": [68, 70, 72, 73, 78, 78, 79, 80, 89, 94, 101, 101, 103, 106, 122, 122, 125, 126, 135, 136, 168, 173, 176, 181, 193, 193, 219, 219, 225, 225, 233, 234, 234, 234, 254, 255, 271, 272, 286, 286, 287, 287, 302, 302, 312, 312, 334, 334]}, "(0, 0, ζ)": {"ζ = 0": [0, 0, 0, 40, 40, 44, 44, 64, 66, 66, 75, 87, 87, 97, 97, 102, 102, 107, 107, 121, 124, 138, 156, 156, 156, 156, 171, 177, 193, 193, 193, 193, 230, 232, 268, 268, 286, 286, 303, 303, 303, 303, 310, 310, 310, 310, 368, 368], "ζ = 1/4*": [11, 11, 18, 32, 32, 51, 51, 52, 64, 64, 86, 89, 89, 95, 95, 103, 103, 106, 106, 112, 130, 137, 156, 156, 156, 156, 172, 176, 193, 193, 193, 193, 230, 232, 268, 268, 286, 286, 303, 303, 303, 303, 310, 310, 310, 310, 368, 368], "ζ = 1/2": [22, 22, 22, 22, 35, 35, 58, 58, 58, 58, 92, 92, 92, 92, 100, 100, 105, 105, 105, 105, 135, 135, 156, 156, 156, 156, 174, 174, 193, 193, 193, 193, 231, 231, 268, 268, 286, 286, 303, 303, 303, 303, 310, 310, 310, 310, 369, 369]}}, "density_of_states": {"bin_width_cm-1": 20, "percent_of_modes": [0, 0, 2, 13, 10, 8, 8, 3, 7, 5, 6, 9, 4, 5, 7, 7, 4, 2, 0]}, "mean_frequency_cm-1": 183, "mean_frequency_by_element_cm-1": {"Ba": 89, "Mg": 247, "Cu": 112, "P": 228}, "debye_temperature_of_the_mean_frequency_K": 352, "widest_gap_cm-1": 0, "zero_point_energy_meV_per_atom": 34.1, "vibrational_free_energy_meV_per_atom": {"50 K": 34, "100 K": 30, "200 K": 12, "298 K": -17, "600 K": -147, "1000 K": -378}, "vibrational_entropy_J_per_K_mol_atoms": {"50 K": 3.4, "100 K": 10.8, "200 K": 23.4, "298 K": 32.3, "600 K": 49.0, "1000 K": 61.6}, "isochoric_heat_capacity_J_per_K_mol_atoms": {"50 K": 6.9, "100 K": 14.7, "200 K": 21.2, "298 K": 23.1, "600 K": 24.5, "1000 K": 24.8}, "isochoric_specific_heat_at_298_K_J_per_g_K": 0.385, "mean_on_site_force_constant_N_per_m": {"Ba": 71, "Mg": 94, "Cu": 50, "P": 102}, "rms_displacement_along_one_axis_at_298_K_Å": {"Ba": 0.094, "Mg": 0.093, "Cu": 0.109, "P": 0.087}, "rms_displacement_along_one_axis_at_0_K_Å": {"Ba": 0.039, "Mg": 0.057, "Cu": 0.051, "P": 0.052}, "rms_displacement_by_axis_at_298_K_Å": {"Ba": {"c": 0.095, "perpendicular to c": 0.093}, "Mg": {"c": 0.09, "perpendicular to c": 0.094}, "Cu": {"c": 0.095, "perpendicular to c": 0.116}, "P": {"c": 0.09, "perpendicular to c": 0.085}}}, "structure": {"cell": {"a": 4.305, "c": 24.349}, "sites": [["Ba", "4e", 0, 0, 0.1573], ["Mg", "4f", "1/3", "2/3", 0.5384], ["Cu", "2c", "1/3", "2/3", 0.25], ["P", "2d", "1/3", "2/3", 0.75], ["P", "4f", "1/3", "2/3", 0.0699]], "relaxed_in": "r²SCAN", "starting_structure": "a calculated one, made by putting other elements into a structure from the Materials Project or the Crystallography Open Database and relaxing it with the learned potential PET-OMat"}, "ground_state": {"method": "r²SCAN", "program": "dft", "energy_above_hull_meV_per_atom": 7, "magnetic_order": "none"}, "notes_on_the_results": {"notes": ["The optical frequencies at Γ are without the shift of the longitudinal modes, which takes none above the highest.", "The zone's boundary is listed only where a wave doubles the cell. The softest mode there has 59% of its kinetic energy on Ba, 18% on P and 14% on Cu, and moves the atoms mostly perpendicular to c.", "The spectrum has no gap wider than 6 cm⁻¹.", "The remaining notes are on the crystal's structure and ground state.", "At its size, the gap in r²SCAN is typically 20 to 40% too narrow, by our tests, and can be under half the real one."]}, "run_times": {"this_property": ["r²SCAN single point (16 atoms, 200 k-points): 28 s on 4 vCPUs (AMD EPYC).", "r²SCAN single point, 30 runs: from 26 s (16 atoms, 200 k-points) to 1.8 min (32 atoms, 100 k-points) on 16 vCPUs (AMD EPYC), summing to 29 min.", "r²SCAN DFPT permittivity and Born charges with their ground state (16 atoms, 98 k-points, 588-point k-mesh for the density and further k-points of its own for the field's response): 88 s on 16 vCPUs (AMD EPYC).", "phonopy, phonon spectrum and thermal properties from given force constants (16 atoms): 4 s on 4 vCPUs (Intel Xeon).", "phonopy, phonon density of states from given force constants (16 atoms): 2 s on 4 vCPUs (Intel Xeon).", "phonopy, phonon dispersion from given force constants (16 atoms): 2 s on 4 vCPUs (Intel Xeon).", "Together these used 8.0 vCPU-hours."]}}